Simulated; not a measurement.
{"formula": "Zr4Fe2In5", "space_group": "P2/m", "property": "orbital make-up of the electronic states", "method": {"name": "r²SCAN, with Löwdin's projections of the states", "program": "our DFT code", "known_error": "In our tests on 61 crystals, our DFT code and VASP agreed within 0.05 eV on a centre and 1 point on a share nine times in ten, but another choice of orbitals often changes a share by 10 to 60% of itself, and typically moves a centre by 0.1 eV, or by 0.3 for an early metal's d and 0.7 for a metal's p."}, "notes": ["Our DFT code projects the states on free atoms' orbitals, made orthogonal by Löwdin's method, and our own script averages over energy, so counts and shares are approximate.", "A shell's centre is the mean energy of the middle 80% of its filled states, over all its element's atoms, and its marks are the means around their 10% and 90% points. Its count includes its share of the bonds, so a formally empty shell has one too.", "Energies are from the Fermi level, and states are counted down to −12 eV, or −17 for Zr 4d, In 5s and In 5p. A shell may have gaps between its marks, so its centre is a mean and needn't be a level. Weight in a distant band can pull a mark far out, and the centre too.", "Densities of states are of both spins, and are converged to about 5%, except beside narrow peaks and in dips. Those at the Fermi level are averaged over about 0.1 eV, so beside a steep edge they take in its tail.", "The rest of the states lies in shells that aren't named, such as most elements' outer s, or in no orbital, as between the atoms. Most metals' empty p shells aren't projected on, so their neighbours' counts and shares take in part of that weight.", "These states are calculated without spin–orbit coupling, which would split In 5p.", "The remaining notes are on the crystal's structure and ground state.", "r²SCAN puts the magnetic metals Cr, Fe and Co too low in energy beside many of their compounds, so one that has been made can seem unstable, most of all where that element is among its competing phases.", "r²SCAN can give a metal moments that are too large, or that the real one lacks, and can choose the wrong order."], "structure": {"cell": {"a": 7.52, "b": 3.331, "c": 9.073, "beta": 95.14}, "sites": [["Zr", "2m", 0.2946, 0, 0.5626], ["Zr", "2m", 0.317, 0, 0.158], ["Fe", "2n", 0.4265, 0.5, 0.3691], ["In", "1b", 0, 0.5, 0], ["In", "2n", 0.0431, 0.5, 0.3325], ["In", "2n", 0.3439, 0.5, 0.8593]], "relaxed_in": "r²SCAN", "starting_structure": "a calculated one, made by putting other elements into a structure from the Materials Project or the Crystallography Open Database and relaxing it with the learned potential PET-OMat"}, "values": {"filled_shells": {"Zr 4d": {"electrons_per_atom": 3.1, "centre_eV": -1.95, "lower_mark_eV": -4.6, "upper_mark_eV": -0.4}, "Fe 3d": {"electrons_per_atom": 6.8, "centre_eV": -1.98, "lower_mark_eV": -3.3, "upper_mark_eV": -0.6}, "In 5s": {"electrons_per_atom": 1.1, "centre_eV": -5.86, "lower_mark_eV": -8.3, "upper_mark_eV": -2.4}, "In 5p": {"electrons_per_atom": 2.2, "centre_eV": -2.78, "lower_mark_eV": -6.7, "upper_mark_eV": -0.6}}, "states_at_the_fermi_level_per_eV_per_atom": 0.46, "mean_states_per_eV_per_atom_in_ranges_from_the_fermi_level": {"−1.5 to 0 eV": 0.83, "−0.3 to 0 eV": 0.59, "0 to 0.3 eV": 0.39, "0 to 1.5 eV": 0.51}, "shares_at_the_fermi_level_percent": {"Zr 4d": 47, "In 5p": 26, "Fe 3d": 19, "In 5s": 3, "the rest": 6}, "states_at_the_fermi_level_per_eV_per_atom_of_its_element": {"Zr 4d": 0.59, "Fe 3d": 0.47, "In 5s": 0.025, "In 5p": 0.26}}, "ground_state": {"method": "r²SCAN", "program": "our DFT code", "energy_above_hull_meV_per_atom": 42, "magnetic_order": "ferromagnetic"}, "notes_on_the_results": {"notes": ["Within 1.5 eV of the Fermi level the density of states, per eV and atom and averaged over about 0.1 eV, is highest (1.05) at the lower end of that range. Within 1.5 eV of the Fermi level it is lowest (0.36) at +0.25 eV."]}, "run_times": {"this_property": ["Our DFT code, r²SCAN single point with density of states (11 atoms, 220 k-points, 1,440-point k-mesh for the density of states, spin-polarised): 1.8 min on 16 vCPUs (AMD EPYC)."]}}